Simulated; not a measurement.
{"material": "amorphous Si₆₈Ca₃₂ oxynitride with 60% N", "nominal_atomic_percent": {"Ca": 13.96, "N": 33.83, "O": 22.55, "Si": 29.66}, "how_its_cells_were_made": "The learned potential PET-MAD-S 1.6 cooled 6 melts of about 100 atoms (starting temperature 3800 to 4200 K) at 83 to 93 K/ps, with its pressure corrected to DFT's, to 45% of their starting temperature, and then to 300 K in a few ps. VASP, in r²SCAN+rVV10 without spin, then relaxed each glass's atoms and volume at 0 K. Springs kept the hot anions from pairing. So fast a quench leaves more disorder than a real glass has, and the composition may really crystallise or unmix.", "cell": "Number 5 of 6. One cell's values scatter about the glass's.", "atoms_in_the_cell": {"Ca": 14, "N": 34, "O": 23, "Si": 30}, "structure": {"method": "A learned potential's quench, last relaxed in r²SCAN+rVV10 by our DFT code.", "cubic_cell_side_angstrom": 10.84, "positions_angstrom": {"Ca": [[10.16, 3.72, 3.26], [3.79, 1.69, 7.47], [10.41, 8.95, 10.64], [0.65, 5.16, 0.63], [2.75, 9.83, 9.49], [0.17, 9.94, 3.66], [4.54, 7.05, 3.4], [7.28, 3.06, 6.75], [6.07, 9.1, 5.96], [7.27, 4.8, 1.79], [3.95, 4.54, 9.65], [5.18, 7.77, 10.7], [9.92, 8.41, 7.06], [0.35, 1.46, 6.62]], "N": [[6.1, 5.22, 5.53], [8.81, 8.46, 2.23], [6.64, 8.73, 8.44], [0.13, 10.05, 5.93], [4.7, 10.31, 1.69], [4.91, 10.38, 9.83], [0.65, 2.64, 1.05], [1.97, 6.59, 5.52], [8.71, 2.57, 1.65], [10.14, 0.07, 1.57], [6.19, 1.71, 0.37], [7.26, 0.76, 8.78], [6.24, 8.71, 3.64], [7.8, 7.21, 6.42], [2.93, 9.47, 5.61], [7.65, 3.51, 9.29], [5.24, 2.62, 5.54], [1.86, 8.34, 7.55], [3.76, 4.67, 6.41], [6.31, 2.63, 2.97], [4.51, 7.39, 6.29], [0.54, 7.5, 1.34], [5.07, 0.21, 4.24], [0.15, 7.07, 9.41], [3.18, 1.14, 0.59], [9.6, 1.61, 10.01], [2.35, 0.15, 3.28], [2.62, 1.33, 5.5], [8.87, 4.58, 5.33], [9.63, 3.01, 7.47], [8.18, 6.32, 9.21], [7.33, 0.1, 2.4], [1.49, 5.22, 3.06], [5.91, 5.89, 8.23]], "O": [[0.27, 1.9, 4.22], [2.37, 3.0, 9.63], [5.99, 5.09, 10.72], [2.22, 9.47, 1.01], [10.1, 4.46, 9.72], [9.5, 5.68, 1.87], [5.26, 2.74, 8.81], [4.21, 4.73, 3.59], [9.68, 9.99, 8.71], [2.96, 4.01, 1.07], [2.91, 7.45, 9.78], [2.1, 5.65, 8.08], [6.44, 7.01, 1.65], [2.72, 2.77, 3.27], [8.26, 10.05, 10.83], [3.52, 7.13, 1.4], [1.92, 0.19, 7.85], [5.28, 10.77, 7.19], [7.7, 6.43, 3.75], [2.19, 7.95, 3.33], [10.13, 5.77, 7.38], [10.6, 7.17, 3.88], [0.87, 4.17, 6.13]], "Si": [[7.74, 5.89, 5.32], [2.18, 2.56, 0.33], [5.56, 1.83, 4.16], [7.31, 7.73, 2.8], [10.04, 4.37, 6.53], [1.71, 7.12, 8.76], [2.12, 5.19, 6.49], [3.37, 0.0, 4.75], [2.13, 7.91, 1.64], [7.18, 7.23, 8.01], [8.72, 0.18, 9.5], [2.82, 4.26, 2.72], [6.03, 10.31, 8.56], [4.88, 0.57, 0.31], [5.86, 10.18, 2.94], [9.35, 3.07, 9.13], [1.33, 6.63, 3.95], [8.64, 10.14, 1.62], [6.56, 2.17, 9.58], [10.06, 1.71, 0.92], [6.95, 5.1, 9.42], [3.01, 10.74, 1.76], [1.84, 1.67, 4.05], [5.05, 5.9, 6.75], [1.58, 9.89, 6.71], [10.03, 7.15, 2.3], [9.84, 5.94, 8.99], [2.94, 7.89, 6.22], [4.8, 4.18, 5.09], [7.22, 1.78, 1.82]]}}, "density": {"method": "The volume that VASP's r²SCAN+rVV10 gave after the learned potential's quench.", "known_error": "It was 4% from the measured density (root mean square) in 45 oxide glasses and dense films.", "g_per_cm3": 2.93}, "thermal_conductivity": {"method": "Calculated by the harmonic theory of Allen and Feldman, in r²SCAN+rVV10 without spin, by our plane-wave PAW DFT code. That relaxed the cell's atoms again at its volume, to 0.003 eV/Å, and found its force constants by perturbation theory, at 500 eV and Γ. They were interpolated to 4×4×4 wavevectors, with the long-ranged forces of the Born charges. A mode's diffusivity sums its couplings to the others by the heat flux, and we gave that sum's delta function a Gaussian's standard deviation of 1.5 meV, which is four spacings of the lower half of the modes. The modes have Bose–Einstein statistics, and the structure is frozen at every temperature. Anharmonicity, the long free paths of sound waves, any electrons' heat and a film's interfaces are left out.", "known_error": "It usually reads low, and it failed its check on films. For about 55 bulk oxide glasses at room temperature, it gave a median 0.8 of the measured value, and 0.65 to 1.1 for eight in ten. About a quarter of those were measured as diffusivities, which we multiplied by our own heat capacities. For 19 oxide and nitride films the median was 0.8 too, but that range was 0.5 to 1.6, and it predicted the changes between one laboratory's films no better than assuming none. In–Zn and In–Ga–Zn oxides read 0.45 to 0.75, and no oxide of Hf or Zr could be checked. Other temperatures are nearly unchecked, and the cold values can be much lower still, as Si₃N₄'s was at 100 K.", "at_300_k_w_per_m_k": 0.974, "along_x_y_and_z_at_300_k_w_per_m_k": [1.02, 1.03, 0.871], "by_temperature_w_per_m_k": {"100 K": 0.443, "150 K": 0.647, "200 K": 0.792, "250 K": 0.897, "300 K": 0.974, "400 K": 1.08, "500 K": 1.14, "600 K": 1.18}}, "dielectric_response": {"method": "Perturbation theory in r²SCAN+rVV10 by our DFT code, on a shifted 2×2×2 mesh, with the ions' part from the harmonic modes at Γ. One soft mode can dominate that part in a cell.", "known_error": "These weren't themselves checked against measurements. In 356 oxide cells both constants were a median 2% above those of a method in VASP, whose static constant erred by about 25% against measured oxides. That one was 1.6 to 1.8 times too high for five of nine films with much La or Zr, and only 0.4 to 0.6 of the four highest measured constants, those of Nb₂O₅, SrTa₂O₆, LaLuO₃ and a bismuth borate.", "electronic_dielectric_constant": 3.48, "static_dielectric_constant": 11.1, "mean_born_charges_e": {"Ca": 2.42, "N": -2.36, "O": -1.99, "Si": 3.07}}, "run_times": ["r²SCAN+rVV10 relaxation, perturbation theory with a field and Allen–Feldman sums in our DFT code (101 atoms): 386 s on 16 vCPUs (AMD EPYC)."]}